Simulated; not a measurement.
{"formula": "InBi", "space_group": "P4/nmm", "property": "core-level binding energy in X-ray photoemission", "of": {"line": "In 3d5/2"}, "method": {"name": "HSE06 without the valence electrons' spin–orbit coupling, with a core electron lifted to the Fermi level on one atom in a supercell of 32 atoms, and the valence electrons relaxed (ΔSCF)", "program": "dft", "known_error": "In our tests without moments, this calculation in HSE06 put 15 measured lines of elements past Ti too low by 0.4 to 2.8 eV, so only differences between one element's crystals should be set against measurements."}, "notes": ["The energies are the calculation's own, with no measured line to set their scale. In the supercell, the DFT code's search for a lower state of the electrons was off. Satellites, vibrations and surfaces are left out.", "The remaining notes are on the crystal's structure and ground state.", "A real form can lie above another if it is made at high pressure or temperature. DFT can also misrank two forms, as r²SCAN puts rutile above anatase, and hcp Co above bcc."], "caution": "The crystal's structure or ground state is in some doubt; see the notes after the results.", "structure": {"origin_choice": 2, "cell": {"a": 4.863, "c": 5.157}, "sites": [["In", "2a", 0.75, 0.25, 0], ["Bi", "2c", 0.25, 0.25, 0.3667]], "relaxed_in": "r²SCAN+rVV10", "starting_structure": "a measured one from the Crystallography Open Database"}, "values": {"binding_energy_from_the_fermi_level_eV": 441.37, "counted_from": "the Fermi level"}, "ground_state": {"method": "r²SCAN+rVV10", "program": "dft", "energy_above_hull_meV_per_atom": 12, "magnetic_order": "none"}, "notes_on_the_results": {"notes": ["The same calculation in plain r²SCAN gives 443.75 eV. Part of that difference is the core's own, and alike in all of the element's crystals.", "The energies include +0.11 eV, by which a finer search of the k-points moves their zero in the ground state's own functional.", "The remaining notes are on the crystal's structure and ground state.", "Its cell's c ends 8% longer than in the measured structure from which it began, which is beyond the usual error.", "The crystal lies 12 meV per atom above another structure of this formula, one from the Materials Project in space group F-43m.", "Spin–orbit coupling takes the ground state's density of states at the Fermi level from 0.23 to 0.16 per eV per atom."]}, "run_times": {"this_property": ["HSE06 single point (4 atoms, 216 k-points): 27 s on 16 vCPUs (AMD EPYC).", "HSE06 ΔSCF core-level binding energy from a ground state and a spin-polarised core-hole run (32 atoms, 3×3×3 k-mesh): 20 min on 32 vCPUs (AMD EPYC).", "r²SCAN+rVV10 single point (4 atoms, 216 k-points): 3 s on 4 vCPUs (AMD EPYC).", "r²SCAN single point (4 atoms, 216 k-points): 2 s on 4 vCPUs (AMD EPYC).", "r²SCAN ΔSCF core-level binding energy from a ground state and a spin-polarised core-hole run (32 atoms, 3×3×3 k-mesh): 50 s on 16 vCPUs (AMD EPYC).", "Together these used 11 vCPU-hours."]}}